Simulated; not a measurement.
{"formula": "Ba3TeSe2", "space_group": "P-3m1", "property": "Bader charges", "method": {"name": "r²SCAN+rVV10, with Bader's analysis of the density", "program": "our DFT code", "known_error": "In our tests on over 100 crystals, our DFT code's and VASP's mean charges of an element differed by 0.01 e in the median, and by about 0.3 e at most, in perchlorates, where our DFT code's match a calculation with all the electrons."}, "notes": ["A Bader charge is not an oxidation state: in a salt it's usually smaller, and in an alloy it also counts how the atoms share the space.", "Our own script averages the atoms' charges, and gives any maximum of the density on a bond between two like atoms of a non-metal or metalloid to those atoms.", "The values leave out spin–orbit coupling.", "The remaining notes are on the crystal's structure and ground state.", "The gap in r²SCAN+rVV10 is typically 20 to 30% too narrow, by our tests.", "With spin–orbit coupling a gap in r²SCAN+rVV10 is usually too narrow, so it needn't be nearer the real one than the gap without."], "values": {"mean_charges_e": {"Ba": 1.43, "Te": -1.39, "Se": -1.45}, "mean_basin_volumes_Å3": {"Ba": 29.0, "Te": 53.6, "Se": 44.7}}, "structure": {"cell": {"a": 4.763, "c": 11.7}, "sites": [["Ba", "1a", 0, 0, 0], ["Ba", "2d", "1/3", "2/3", 0.3199], ["Te", "1b", 0, 0, 0.5], ["Se", "2d", "1/3", "2/3", 0.8399]], "relaxed_in": "r²SCAN+rVV10", "starting_structure": "a calculated one from the Open Quantum Materials Database"}, "ground_state": {"method": "r²SCAN+rVV10", "program": "our DFT code", "energy_above_hull_meV_per_atom": 11, "magnetic_order": "none"}, "run_times": {"this_property": ["Our DFT code, r²SCAN+rVV10 single point with Bader charges (6 atoms, 243 k-points): 15 s on 4 vCPUs (AMD EPYC)."]}}